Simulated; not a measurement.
{"step": "AlH2(EtCp)* → AlH2* + (EtCp)*", "abbreviations": {"EtCp": "ethylcyclopentadienyl, C7H9"}, "face": "RuAl(110)", "about": "Part of a network of reactions for the thermal atomic layer deposition of RuAl on itself. The slab was cut from the crystal at rev-vdW-DF2's lattice (a = 2.993 Å), and is 6.3 Å thick, with its lowest 50% of atoms held and Al and Ru outermost. In rev-vdW-DF2 its surface energy is 42% above that of the lowest face that was tried, (100), at chemical potentials midway between those of the film's equilibria with its two neighbouring solids. In rev-vdW-DF2's tests of this slab with Cl, CO and an adatom, a finer k-mesh than the energies' moved an energy of adsorption by up to 0.007 eV (0.4%), a wider cell (where the site was the same) by 0.01 eV (0.6%), and more held layers by 0.05 eV (2.7%), where the percentages are of those energies' mean size. The clean slab has no moment in rev-vdW-DF2, but r²SCAN+rVV10 has a magnetic state that is 1 meV an atom lower, which isn't used.", "method": "Plane-wave PAW DFT in our DFT code. rev-vdW-DF2 made the structures and vibrations, from starts that learned potentials proposed, and r²SCAN+rVV10, optB88-vdW and RPBE are single points on those structures. optB88-vdW is close kin to rev-vdW-DF2, so their agreement shows little, and RPBE has no dispersion, so it binds large fragments too weakly. A star marks what is adsorbed. Each fragment is alone in its cell on a clean face, where a film that grows is crowded and rough. Energies are electronic, with no zero-point energy unless they say so. The slab is Al32Ru32, with its lowest 32 atoms held, in a cell of 1.01 nm² by 25 Å, with a dipole correction. Its k-mesh is 2×2 shifted for structures and 3×3 for energies, which are extrapolated from a Gaussian smearing of 0.2 eV. Each energy had a search for lower electronic states. rev-vdW-DF2's also tested for a magnet, and the other methods have spin only where it found one. Wavenumbers are with the slab held still, so by the reduced mass the stretch of a bond to one of its atoms is too low, by up to about half where that atom is much the lighter. Reactants and products are each at their lowest found, and apart, from runs that aren't among those timed here. Free molecules and solids were relaxed in rev-vdW-DF2 too, in cells and meshes of their own, and each method has one cutoff for them and the slab. Atoms count as bonded within 1.22 times the sum of their covalent radii plus 0.1 Å, and hollows of different stacking aren't told apart.", "search": "The learned potential PET-MAD began 32 scans, and refined the lowest, which it also tried at 24 other places. Another learned potential climbed from 32 copies of the lowest tops. DFT tried 3 of the lowest paths, and a lower one may exist. Moves between sites and conformers are taken to be faster than the step. One calculator jumped between all these structures, which is the likely cause of any warning on its trajectory's energy.", "known_errors": ["Against 15 barriers of small molecules on Ru, Rh, Ir and NiAl, derived from measurements (three are those of functionals that match molecular beams, one of them RPBE), the mean absolute error was 0.41 eV (46% of the mean size) in rev-vdW-DF2, 0.50 (55%) in r²SCAN+rVV10, 0.35 (39%) in optB88-vdW and 0.16 (18%) in RPBE. On average rev-vdW-DF2 put the 7 from the gas 0.56 eV (77%) too low, the 5 splittings on the surface 0.29 eV (31%) too low and the 3 recombinations 0.28 eV (22%) too high. In rev-vdW-DF2, 29 differences between them of over 0.2 eV (0.87 on average) were 58% off, and 86% had the right sign. So rev-vdW-DF2 missed our pass mark (0.2 eV and 25%, with differences under 50% off and 85% right in sign). RPBE met it. Trends between faces are barely tested. No measured case had a halogen, a precursor or a large ligand, or was on Mo or a silicide.", "In all 26 whole reactions that were checked against tabulated enthalpies (of metal halides, carbonyls and RuO₄), all four methods put the way from the gaseous precursor to the film too far uphill, by a mean 1.6 to 1.9 eV a molecule (47% to 57% of the mean size). Their spread doesn't show this error, and how it's shared among the steps is unknown.", "A random 162 steps were searched again on PET-MAD alone, about three times as hard and from another seed. In rev-vdW-DF2 its top was over 0.1 eV lower (about 14% of a typical barrier) in 24, and that much higher in 11. Only 10 of the lower ones were converged saddles that lead to the products, and those were at most 0.5 eV lower.", "As a test of the program alone, VASP made r²SCAN+rVV10 single points on the same structures for 1099 steps of smaller fragments without spin. Its barriers differed from our DFT code's by a mean 0.004 eV (0.6% of their mean size), and by at most 0.03."], "outcome": "The top is a saddle that was converged on DFT's forces, with a negative curvature along its mode. DFT relaxations from its two sides gave the structures before and after it. Those could stop at 0.05 eV/Å, so either may be a shelf and no true minimum.", "top_above_the_reactants_eV": {"r²SCAN+rVV10": 1.16, "optB88-vdW": 1.28, "RPBE": 1.08}, "top_above_the_free_molecule_eV": {"r²SCAN+rVV10": -3.76, "optB88-vdW": -2.88, "RPBE": -1.37, "signs": "agree"}, "reaction_energy_eV": {"rev-vdW-DF2": 0.09, "r²SCAN+rVV10": 0.04, "optB88-vdW": 0.11, "RPBE": -0.05, "range": "0.16 eV, of values near zero (0.07 eV without RPBE)", "signs": "differ, but only by RPBE's"}, "rates": {"about": "By transition-state theory, at kT/h over the highest in free energy of the top and the two sides, with no tunnelling, diffusion or count of equivalent paths. Where two fragments meet, a constant is per site, and is to be multiplied by both coverages. The adsorbate's atoms vibrate harmonically on a rigid slab, with imaginary modes and those under 50 cm⁻¹ raised to that, which understates the entropy of what is loosely bound.", "°C": [200, 300, 400], "forward": {"rev-vdW-DF2_zero_point_change_to_the_top_eV": -0.03, "rev-vdW-DF2_prefactor_over_the_top_at_300_°C_per_s": "1.1e+13", "log10_rate_constant_per_s": {"rev-vdW-DF2": [-0.1, 2.3, 3.9], "r²SCAN+rVV10": [1.0, 3.2, 4.7], "optB88-vdW": [-0.3, 2.1, 3.8], "RPBE": [1.9, 3.9, 5.3], "range": [2.2, 1.8, 1.5], "range_without_RPBE": [1.3, 1.1, 0.9]}}, "backward": {"rev-vdW-DF2_zero_point_change_to_the_top_eV": -0.04, "rev-vdW-DF2_prefactor_over_the_top_at_300_°C_per_s": "5.2e+12", "log10_rate_constant_per_s": {"rev-vdW-DF2": [0.7, 2.8, 4.3], "r²SCAN+rVV10": [1.2, 3.2, 4.7], "optB88-vdW": [0.7, 2.8, 4.3], "RPBE": [1.2, 3.2, 4.6], "range": [0.5, 0.4, 0.4], "range_without_RPBE": [0.5, 0.4, 0.4]}}, "from_the_gas": {"about": "Of an ideal gas that is trapped at every collision, and then either leaves or takes this step, on 15 sites a nm².", "collisions_per_site_and_s_at_10_Pa": [7300.0, 6600.0, 6100.0], "log10_chance_per_collision": {"rev-vdW-DF2": [0.0, 0.0, 0.0], "r²SCAN+rVV10": [0.0, 0.0, 0.0], "optB88-vdW": [0.0, 0.0, 0.0], "RPBE": [0.0, 0.0, 0.0], "range": [0.0, 0.0, 0.0], "range_without_RPBE": [0.0, 0.0, 0.0]}}}, "in_rev-vdW-DF2": {"apart": {"AlH2(EtCp)*": "Al to 1 Al and 2 Ru; C to 1 Ru (×4); H to 1 Ru (×2)", "AlH2*": "Al to 2 Al and 2 Ru; H to 1 Ru", "(EtCp)*": "C to 1 Ru (×3); C to 1 Al and 1 Ru (×2)"}, "along_the_path": {"before": {"eV_against_the_top_on_the_structures_mesh": -0.53, "parting_Al1–C12_Å": 2.4, "bonded": "Al to 1 Al and 2 Ru; C to 1 Ru (×2); C to 1 Al and 1 Ru (×3); H to 1 Ru"}, "top": {"eV_against_the_top_on_the_structures_mesh": 0.0, "parting_Al1–C12_Å": 3.53, "bonded": "Al to 2 Al and 1 Ru; C to 1 Ru; C to 1 Al and 1 Ru (×3); C to 1 Al and 2 Ru; H to 1 Ru"}, "after": {"eV_against_the_top_on_the_structures_mesh": -0.05, "parting_Al1–C12_Å": 4.15, "bonded": "Al to 2 Al and 2 Ru; C to 1 Ru; C to 1 Al and 1 Ru (×3); C to 1 Al and 2 Ru; H to 1 Ru"}}, "at_the_top": {"bonds_to_the_slab_Å": {"Al1–Ru(s)": [2.34], "Al1–Al(s)": [2.63, 2.98], "C9–Ru(s)": [2.07], "C10–Al(s)": [2.32], "C10–Ru(s)": [2.33], "C12–Ru(s)": [2.22], "C12–Al(s)": [2.46], "C14–Al(s)": [2.16], "C14–Ru(s)": [2.36], "C16–Al(s)": [2.17], "C16–Ru(s)": [2.39, 2.46], "H18–Ru(s)": [1.69]}, "own_bonds_Å": {"C2–C6": 1.53, "C6–C9": 1.5, "C9–C10": 1.46, "C10–C12": 1.54, "C12–C14": 1.46, "C9–C16": 1.48, "C14–C16": 1.58, "Al1–H18": 1.96, "Al1–H19": 1.59}, "bader_charge_e": -0.69, "bader_charges_e": {"Al1": 1.59, "C2": 0.03, "C6": 0.07, "C9": -0.08, "C10": -0.34, "C12": -0.2, "C14": -0.38, "C16": -0.42}, "work_function_eV": {"clean": 4.91, "with_it": 4.07}, "d_band_centre_of_the_bonded_atoms_when_clean_eV": -0.83, "largest_move_of_a_slab_atom_Å": 0.31, "wavenumbers_cm-1": "51i 65 82 115 134 151 189 218 241 284 300 340 379 383 426 443 452 534 566 599 684 691 726 767 806 812 832 889 909 927 937 998 1009 1027 1057 1151 1174 1200 1226 1275 1279 1330 1358 1409 1443 1449 1693 1860 2642 2915 2940 2960 3006 3007 3013 3023 3028", "structure_Å": "Al1 0.00 0.00 2.06; C2 6.28 -0.56 4.65; H3 6.93 -0.98 5.43; H4 5.24 -0.80 4.90; H5 6.39 0.53 4.67; C6 6.65 -1.12 3.27; H7 7.71 -0.89 3.04; H8 6.57 -2.22 3.26; C9 5.77 -0.55 2.19; C10 4.38 -0.92 1.97; H11 3.99 -1.82 2.46; C12 3.51 0.34 1.98; H13 2.78 0.38 2.79; C14 4.42 1.47 1.78; H15 4.35 2.36 2.42; C16 5.86 0.83 1.67; H17 6.71 1.48 2.04; H18 1.14 -1.54 1.65; H19 -0.14 0.30 3.62; Al(s) -1.87 -1.04 -0.03; Al(s) -0.07 1.50 -0.10; Ru(s) 0.71 -1.06 0.09; Ru(s) 5.86 -1.03 0.18; Al(s) 3.27 -1.01 -0.07; Ru(s) 2.64 1.42 0.24; Al(s) 5.12 1.50 -0.26; Ru(s) 7.65 1.41 0.10"}}, "notes": ["No barrier was sought between the gas and its adsorbed state."], "notes_on_the_results": {"doubts": ["AlH2(EtCp)* has a ring that lies on the slab, and holds its Al by only one carbon, so it's well on the way to splitting."]}, "run_times": ["a search for a fragment's poses with the learned potential PET-MAD (83 atoms): 1,192 s on 16 vCPUs (Intel Xeon).", "a search for a step's saddles with the learned potential PET-MAD (83 atoms): 859 s on 16 vCPUs (Intel Xeon).", "rev-vdW-DF2 search for a saddle and its ends in our DFT code, with the learned potential PET-MAD choosing the steps, 2 runs (83 atoms): 299 to 2,043 s each on 16 vCPUs (AMD EPYC).", "rev-vdW-DF2 relaxation of a slab in our DFT code (64 atoms): 22 s on 16 vCPUs (AMD EPYC).", "rev-vdW-DF2 single point on a slab in our DFT code, with a search for lower electronic states, 3 runs (64 to 83 atoms): 15 to 615 s each on 16 vCPUs (AMD EPYC, Intel Xeon).", "r²SCAN+rVV10 single point on a slab in our DFT code, with a search for lower electronic states, 2 runs (64 to 83 atoms): 120 to 202 s each on 16 vCPUs (AMD EPYC, Intel Xeon).", "optB88-vdW single point on a slab in our DFT code, with a search for lower electronic states, 2 runs (64 to 83 atoms): 29 to 50 s each on 16 vCPUs (AMD EPYC, Intel Xeon).", "RPBE single point on a slab in our DFT code, with a search for lower electronic states, 2 runs (64 to 83 atoms): 24 to 36 s each on 16 vCPUs (AMD EPYC).", "searches for saddles and their ends with a learned potential, and not DFT (83 atoms): 27 s on one shared H100.", "rev-vdW-DF2 force constants of an adsorbate by finite differences in our DFT code, 4 runs (83 atoms): 341 to 1,039 s each on 16 vCPUs (AMD EPYC, Intel Xeon)."]}